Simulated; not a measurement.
{"formula": "BaNb3S6", "space_group": "P6_3/mcm", "property": "relaxed structure and formation energy", "method": {"name": "r²SCAN", "program": "dft", "known_error": "On compounds other than oxides and halides in our tests, it missed measured formation enthalpies by 0.06 eV per atom and volumes by 1.6% on average. Its competing phases and elements may have used any of our builds. Put on one zero, their energies agreed within 0.13 meV per atom in nine of ten, but about one magnetic run in fifty ended in another state."}, "notes": ["A learned potential took the relaxation's first steps, and DFT finished it. No distortion of lower symmetry was looked for, except any that an order of spins or orbitals brings, so the crystal may be unstable against one.", "The hull is built from a list of measured and predicted phases of these elements, in the same method. Most of those were relaxed by a learned potential and then loosely by DFT, which in a few left the potential's cell as it was.", "In our tests the cohesive energies of 22 transition metals missed by 0.4 eV per atom on average, and a compound carries its elements' errors in proportion.", "The states at the Fermi level are averaged over about 0.1 eV.", "A label such as Nb1 counts that element's sites, in the structure's order.", "The formation energy is relative to bcc Ba, bcc Nb and orthorhombic S₈.", "Our list of phases has no other structure of this formula, so none was compared."], "structure": {"cell": {"a": 5.856, "c": 15.876}, "sites": [["Ba", "2b", 0, 0, 0], ["Nb", "2a", 0, 0, 0.25], ["Nb", "4c", "1/3", "2/3", 0.25], ["S", "12k", 0.3361, 0, 0.1528]], "relaxed_in": "r²SCAN", "before_relaxation": {"source": "a guess, made by putting other elements into another crystal's structure, and relaxing or resizing it with learned potentials", "space_group": "P6_3/mcm", "cell": {"a": 5.869, "c": 15.91}, "sites": [["Ba", "2b", 0, 0, 0], ["Nb", "2a", 0, 0, 0.25], ["Nb", "4c", "1/3", "2/3", 0.25], ["S", "12k", 0.3363, 0, 0.1531]]}}, "values": {"formation_energy_eV_per_atom": -1.613, "energy_above_hull_meV_per_atom": 0, "cohesive_energy_eV_per_atom": 5.52, "band_gap_eV": 0.0, "states_at_fermi_level_per_eV_per_atom": 0.37, "unenhanced_sommerfeld_coefficient_mJ_per_K2_per_mol_of_atoms": 0.87, "density_g_per_cm3": 4.29, "volume_Å3_per_atom": 23.58, "magnetic_order": "none", "dimensions_of_bonding": 3, "is_polar": false, "nearest_neighbours_Å": {"Nb–S": 2.48, "Ba–S": 3.12}, "neighbours": {"Ba": "6 S at 3.12 Å", "Nb1": "6 S at 2.50 Å and 6 Nb at 3.38 Å [NbS₆ trigonal prism]", "Nb2": "6 S at 2.48 Å and 6 Nb at 3.38 Å [NbS₆ trigonal prism]", "S": "3 Nb (2 at 2.48 and 1 at 2.50 Å) and 1 Ba at 3.12 Å"}, "shortest_distances_of_other_pairs_Å": {"Ba–Nb": 3.97}, "lowest_mixture_of_other_formulas": [{"formula": "Nb2S3", "space_group": "P6_322", "share_of_atoms": 0.5, "formation_energy_eV_per_atom": -1.341, "structure_is_from": "our own calculations"}, {"formula": "BaNbS3", "space_group": "P6_3/mmc", "share_of_atoms": 0.5, "formation_energy_eV_per_atom": -1.742, "structure_is_from": "the Materials Project"}], "energy_above_that_mixture_meV_per_atom": -71}, "notes_on_the_results": {"notes": ["Through its 6 S, Ba shares faces with 2 Nb, and corners with 12 Nb. Through its 6 S, Nb1 shares faces with 2 Ba, and edges with 6 Nb. Through its 6 S, Nb2 shares edges with 6 Nb, and corners with 6 Ba.", "The relaxed crystal is itself among the listed phases, one built by analogy with a form of PbNb₃S₆.", "No lower state came from starting with parallel or opposed spins."]}, "run_times": {"relaxation_and_ground_state": ["The learned potential PET-MAD, first guess at the structure, which DFT may not use (20 atoms): 9 s on 4 vCPUs (AMD EPYC).", "r²SCAN single point, 3 runs (20 atoms): from 13 s (147 k-points, light settings) to 21 s (32 k-points, spin-polarised) on 4 vCPUs (AMD EPYC), summing to 49 s.", "r²SCAN single point, 10 runs: from 7 s (20 atoms, 147 k-points, spin-polarised, light settings) to 32 s (40 atoms, 72 k-points, spin-polarised, light settings) on 16 vCPUs (AMD EPYC), summing to 2.4 min.", "r²SCAN relaxation (20 atoms, 147 k-points, 4 steps): 11 s on 16 vCPUs (AMD EPYC).", "r²SCAN single point with band energies (20 atoms, 147 k-points, bands at 72 k-points): 16 s on 16 vCPUs (AMD EPYC).", "Together these used 49 vCPU-minutes."]}}